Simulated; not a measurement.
{"formula": "YCuSe2", "space_group": "C2/m", "property": "point defect", "of": {"defect": "Y vacancy"}, "method": {"name": "HSE06 supercell at one k-point, with the atoms held where r²SCAN left them after a search in PBEsol, and corrected for its size", "program": "VASP 6.6.1, with our DFT code for the band gap and the permittivities, and pydefect 0.10.1 for the correction"}, "notes": ["Charges from +1 to −3 were calculated, in a supercell of 48 atoms whose images lie 9.6 Å apart. There, at one mean-value k-point, away from Γ, VASP relaxed 27 defect structures with PBEsol, and then, with r²SCAN, the best at each charge that the defect held. A relaxation stops, often at its first step in the second functional, once it is predicted to gain under 4 meV more in the first or 8 meV in the second, and that gain is counted. One that runs out of steps may have up to 50 meV left. The size correction (after Kumagai and Oba) uses a static permittivity of 11.2 to 15.9 by axis.", "At a charge of −1 or above, the vacancy's holes can bond the anions around it in many ways. So further starting structures brought those anions together, or moved one towards the empty site. The most promising new structures, if any, were also relaxed in r²SCAN, and count where it finds them clearly lower. A still lower one isn't ruled out.", "Only the nearest neighbours are listed, so longer bonds may be left out.", "The remaining notes are on the crystal's structure and ground state.", "r²SCAN puts Cu's and Ag's filled d levels too high, so such a compound's gap is typically 0.6 to 1.1 eV too narrow, and can close."], "caution": "Some of these results are doubtful; see the notes after them.", "values": {"host_band_gap_eV": 1.97, "stable_charges": null, "transition_levels": [{"charges": "+1/-1", "above_valence_band_eV": null, "below_conduction_band_eV": null}, {"charges": "-1/-3", "above_valence_band_eV": null, "below_conduction_band_eV": null}]}, "structure": {"cell": {"a": 14.556, "b": 4.07, "c": 7.088, "beta": 117.98}, "sites": [["Y", "4i", 0.2496, 0, 0.255], ["Cu", "4i", 0.0642, 0, 0.4056], ["Se", "4i", 0.1267, 0, 0.7954], ["Se", "4i", 0.3805, 0, 0.7058]], "relaxed_in": "r²SCAN", "starting_structure": "a guess, made by putting other elements into another crystal's structure, and relaxing or resizing it with learned potentials"}, "ground_state": {"method": "r²SCAN", "program": "our DFT code", "energy_above_hull_meV_per_atom": 3, "magnetic_order": "none"}, "notes_on_the_results": {"notes": ["VASP then ran HSE06 on four of the defect's structures and on the perfect cell, with the atoms held. Those are the states that were stable in r²SCAN or might become so, and the hybrid hasn't tested any other charge. The valence-band top is the perfect cell's highest level, moved by r²SCAN's step from its k-point to the true top, and the gap of 2.0 eV is HSE06's by our DFT code.", "As the Fermi level rises through the gap, the defect's charge seems to go from +1 to −1, then −3. (+1/−1) isn't settled, and came out 0.30 eV above the valence-band top and 1.66 eV below the conduction-band bottom. It takes more than one electron at once (negative U), and there the charge 0 lies 0.16 eV higher. (−1/−3) isn't settled: at a charge of −2, the search for a trapped hole found only one that has at most a quarter of its orbital on any one atom, and whose depth this method can't give. Such a carrier can still be a small polaron that one atom shares with its neighbours. By r²SCAN or r²SCAN+rVV10, with the self-interaction taken out, most that we examined had over two thirds of their orbital on seven atoms. Whatever that state's energy, the charges −1 and −3 cross 0.36 eV above the valence-band top and 1.60 eV below the conduction-band bottom. The charge of −1 may not be stable at all, since the state at a charge of −2 may lie lower.", "Counting from the valence-band top, the study from r²SCAN's energies, in the same gap, has (+1/−1) at 0.29 eV; (−1/−3) unsettled at 0.31 eV. Not all of that study's levels are settled.", "At a charge of −3, its 6 nearest Se (at first 2.85 to 2.89 Å away) move about 0.05 Å outwards, and its 3 nearest Cu (at first 3.34 Å away) move about 0.1 Å inwards. At a charge of −1, one Se atom nearby moves 1.0 Å towards the site, and then has 1 Cu at 2.44 Å, 1 Se at 2.46 Å and 2 Y at 2.83 to 3.11 Å, while one other Se atom moves 0.8 Å towards the site. At a charge of +1, one Se atom nearby moves 2.3 Å, into the empty site, and then has 2 Se at 2.50 Å.", "The study in r²SCAN has these doubts, which the hybrid hasn't tested. With the Fermi level at the conduction-band bottom, Cu on Y's site and a distant vacancy of Cu together cost 0.7 eV less, so there this vacancy may turn into such a pair."], "on_the_method": {"known_error": "This sort of defect wasn't checked systematically, but donors' levels deeper than 0.1 eV were 0.3 eV from measured ones on average, and anion vacancies' 0.5 eV."}}, "run_times": {"this_property": ["Our DFT code, r²SCAN single point (8 atoms, 48 k-points): 8 s on 4 vCPUs (Intel Xeon).", "Our DFT code, HSE06 single point with band energies (8 atoms, 108 k-points, bands at 2 k-points): 66 s on 16 vCPUs (AMD EPYC).", "Our DFT code, r²SCAN single point with band energies (8 atoms, 108 k-points, bands at 4 k-points): 11 s on 4 vCPUs (Intel Xeon).", "Our DFT code, r²SCAN DFPT Γ-point phonons, permittivity and Born charges with their ground state (8 atoms, 135 k-points, further k-points of its own for the field's response): 59 s on 16 vCPUs (AMD EPYC).", "pydefect, finite-size charge corrections, 35 runs: 2 to 4 s each on 4 vCPUs (AMD EPYC), summing to 91 s.", "Its runs, timed or not, include those on the perfect crystal, and the semilocal search for the defect's structures."]}}